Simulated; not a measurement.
{"formula": "KLaTe2", "space_group": "R-3m", "property": "point defect", "of": {"defect": "Sb on Te's site"}, "method": {"name": "r²SCAN+rVV10 supercell at one k-point, searched from several starting structures in PBEsol, corrected for its size, and set against HSE06's band edges", "program": "VASP 6.6.1, with our DFT code for the band edges and the permittivity, and pydefect 0.10.1 for the correction", "known_error": "Twenty-four acceptors' levels were 0.26 eV from measured ones on average, and mostly too deep, and localised holes were up to 0.8 eV too deep; formation energies were 0.5 eV off for Schottky and Frenkel pairs, nearly all in halides, and a like calculation of neutral oxygen vacancies was 0.8 eV off."}, "notes": ["Charges from +3 to −1 were calculated, in a supercell of 48 atoms whose images lie 12.7 Å apart. There, at one mean-value k-point, away from Γ, VASP relaxed 18 defect structures with PBEsol, and then, with r²SCAN+rVV10, the best at each charge that the defect held. A relaxation stops, often at its first step in the second functional, once it is predicted to gain under 4 meV more in the first or 8 meV in the second, and that gain is counted. One that runs out of steps may have up to 50 meV left. The size correction (after Kumagai and Oba) uses a static permittivity of 7.5 to 13.7 by axis.", "The remaining notes are on the crystal's structure and ground state.", "The gap in r²SCAN+rVV10 is typically 20 to 30% too narrow, by our tests.", "With spin–orbit coupling a gap in r²SCAN+rVV10 is usually too narrow, so it needn't be nearer the real one than the gap without."], "caution": "Some of these results are doubtful; see the notes after them.", "structure": {"cell": {"a": 4.686, "c": 24.219}, "sites": [["K", "3a", 0, 0, 0], ["La", "3b", 0, 0, 0.5], ["Te", "6c", 0, 0, 0.2402]], "relaxed_in": "r²SCAN+rVV10", "starting_structure": "a measured one from the Crystallography Open Database"}, "values": {"host_band_gap_eV": 2.2, "stable_charges": null, "transition_levels": [{"charges": "+3/+2", "above_valence_band_eV": null, "below_conduction_band_eV": null}, {"charges": "+2/+1", "above_valence_band_eV": null, "below_conduction_band_eV": null}, {"charges": "+1/0", "above_valence_band_eV": null, "below_conduction_band_eV": null}, {"charges": "0/-1", "above_valence_band_eV": 1.01, "below_conduction_band_eV": 1.19, "kind": "hole localised at the defect"}], "formation_energy_with_fermi_level_at_valence_band_top_eV": {"+3": 0.57, "+2": null, "+1": null, "0": 0.98, "-1": 2.0}, "formation_energy_with_fermi_level_in_mid_gap_eV": 0.89, "growth_for_these_energies": {"favours_the_defect": "most", "chemical_potentials_from_elements_at_0_K_eV": {"Sb": -0.09, "Te": -1.48}, "in_equilibrium_with": ["solid K₂Te from the Materials Project", "solid LaSb from the Materials Project", "solid LaSb₂ from the Materials Project"]}, "unpaired_electrons": {"+3": 0, "0": 1, "-1": 0}}, "ground_state": {"method": "r²SCAN+rVV10", "program": "our DFT code", "energy_above_hull_meV_per_atom": 0, "magnetic_order": "none"}, "notes_on_the_results": {"notes": ["Aligned by the mean electrostatic potential, HSE06's valence-band top lies 0.18 eV below r²SCAN+rVV10's, and its conduction-band bottom 0.11 eV above r²SCAN+rVV10's, whose gap is 1.91 eV with the supercell's settings. These values leave out spin–orbit coupling, which narrows the ground state's gap by 0.25 eV. Unless it is said below, a deep level stays put while those edges move, so its depth changes by that edge's shift.", "The level (+2/+1) isn't settled: at a charge of +2, its electron might trap itself in so polar a crystal, and no distortion that would trap it was calculated. At the level (0/−1) the hole is localised on a single Sb (one with 3 K and 3 La neighbours). Its energy is taken from the orbital that it empties, in the distorted cell with that orbital filled, since r²SCAN would spread it out, and moves with the valence-band top from r²SCAN to HSE06. In our tests holes that spread this far over their neighbours came out 0.2 to 0.3 eV too deep in a cell of the usual size.", "At a charge of −1, it has 3 La at 3.14 Å and 3 K at 3.49 Å, where Te had 3 La at 3.24 Å and 3 K at 3.52 Å. At a charge of +3, it has 2 Te at 2.86 Å and 3 La at 3.08 to 3.41 Å, where Te had 3 La at 3.24 Å and 3 K at 3.52 Å (of which 3 K are now 4.38 to 4.92 Å away), and lies 1.4 Å off the site, and one La atom has moved 0.9 Å away from the defect's site. At a charge of 0 the defect has the localised hole. 49% of its orbital is on one Sb, with 19% in all on two La nearby. The Sb's 3 bonds to La, of 3.14 Å, lengthen by between 0.09 and 0.14 Å, and its 3 bonds to K, of 3.49 Å, lengthen by 0.05 Å.", "The following capture's numbers are only for information, and aren't settled, since the carrier is loosely trapped, and in GaN such a one's emission came out 0.8 eV too low. At a charge of 0 the defect can capture an electron from the conduction-band bottom, which frees 1.19 eV. The atoms then move, by 3.3 amu^½ Å in mass-weighted distance, and give 0.37 eV to phonons, so the emission peaks at 0.83 eV. Of that relaxation, 0.15 eV is the correction for the cell's size, mostly for the ions' polarisation beyond it. The motion and its forces are only those within the cell. By the forces that set off that motion, the phonons' mean energy is 16 meV, and so the Huang–Rhys factor is 23. That makes the band 0.18 eV wide at half its height in the cold, and 0.33 eV at 300 K. The two states' parabolas cross 0.47 eV up, which is the classical barrier to capture without light. Any error in HSE06's gap passes into these energies.", "Much of the conduction-band bottom lies on La, whose 4f levels r²SCAN+rVV10 misplaces, so the defect's levels are less sure than usual.", "These further numbers aren't settled. States at a charge of +2 and +1 aren't counted, since this method can't put a further, loosely held hole on the same footing as the trapped first one. If they are counted, then by r²SCAN+rVV10's own states, at +3, +2, +1, 0 and −1, without the trapped one, (+3/+2) lies 0.05 eV above the valence-band top, (+2/+1) lies 0.19 eV above the valence-band top and (+1/0) lies 0.38 eV above the valence-band top.", "There is only a bound on the energy at a charge of +2 and +1, so the levels on either side aren't settled.", "These numbers aren't settled, and are only for information. The charges that came out stable are +3, 0 and −1. With the Fermi level at the valence-band top, the formation energy came out at 2.52 eV or less at a charge of +2 and 4.48 eV or less at +1. A bound isn't a run's energy, but that of the next charge with a weakly bound carrier added. Counted from the valence-band top, the runs put the level (+3/0) at 0.14 eV.", "With the Fermi level less than 0.21 eV below the conduction-band bottom its energy is below zero, so it would form until it had pushed the Fermi level back.", "No charge more positive than +3 was calculated, though it may reach one, so a level may be missing, and the formation energy too high. Only the nearest neighbours are listed, so longer bonds may be left out."]}, "run_times": {"this_property": ["Our DFT code, r²SCAN single point, 2 runs (4 atoms): 5 s (64 k-points) and 7 s (256 k-points) on 4 vCPUs (AMD EPYC).", "Our DFT code, r²SCAN single point with band energies, 2 runs (4 atoms, 64 k-points): 5 s (bands at 13 k-points) and 7 s (bands at 48 k-points) on 4 vCPUs (AMD EPYC).", "Our DFT code, HSE06 single point with band energies (4 atoms, 64 k-points, bands at 1 k-point): 24 s on 16 vCPUs (AMD EPYC).", "Our DFT code, r²SCAN single point with band energies (4 atoms, 108 k-points, bands at 4 k-points): 6 s on 4 vCPUs (AMD EPYC).", "Our DFT code, r²SCAN DFPT Γ-point phonons, permittivity and Born charges with their ground state (4 atoms, 108 k-points, further k-points of its own for the field's response): 29 s on 4 vCPUs (AMD EPYC).", "pydefect, finite-size charge corrections, 27 runs: 2 to 3 s each on 4 vCPUs, summing to 66 s.", "Its runs, timed or not, include those on the perfect crystal, and any on an element, but not those behind its hull of competing phases."]}}